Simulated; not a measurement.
{"formula": "LaRhIn", "space_group": "P-62m", "property": "surface energy and work function", "of": {"face": "(1 1 -2 1)", "terminations": ["half a plane of RhIn, with 2 Rh at 1.39 Å beneath it as cut", "half a plane of RhIn, with La at 0.50 Å beneath it as cut"]}, "method": {"name": "r²SCAN on a slab", "program": "dft", "known_error": "In our r²SCAN tests, work functions were 0.2 eV too low on average and up to 0.7 (37 faces of 16 crystals), and five elements' mean surface energies within 21% of measurement; compounds' are untested."}, "notes": ["The surface stress is rough: in our test on one face of a metal, it went from 0.8 to 1.9 N/m with the mesh and the thickness.", "The cut leaves half of one plane on each side, and a face that ends in a whole plane can have very different values.", "The cut breaks 13.4 La–In (3.33 to 3.45 Å), 10.1 La–Rh (3.09 to 3.17 Å), 8.0 Rh–In (2.78 to 2.95 Å), 5.4 La–La (3.99 Å) and 1.3 In–In (3.24 Å) bonds per nm², for the two new faces together.", "The slab's two sides differ, so its energy and stress are their means, and any pair of numbers is in the order of the terminations.", "The slab is bare and stoichiometric. A learned potential (PET-OMat) chose its cut and starting positions, from which r²SCAN relaxed it, with its middle held. A reconstruction may have been missed, and no other thickness was tried.", "The remaining notes are on the crystal's structure and ground state.", "A real form can lie above another if it is made at high pressure or temperature. DFT can also misrank two forms, as r²SCAN puts rutile above anatase, and hcp Co above bcc."], "caution": "The crystal's structure or ground state is in some doubt; see the notes after the results.", "values": {"mean_surface_energy_J_per_m2": 1.04, "work_function_eV": [3.57, 3.47], "mean_tensile_surface_stress_averaged_over_directions_N_per_m": 0.9, "outer_atoms_move_out_from_slab_middle_A": [{"Rh": -0.42, "In": 0.0}, {"Rh": -0.36, "In": -0.02}]}, "structure": {"cell": {"a": 7.655, "c": 4.123}, "sites": [["La", "3f", 0.4144, 0, 0], ["Rh", "1a", 0, 0, 0], ["Rh", "2d", "1/3", "2/3", 0.5], ["In", "3g", 0.7556, 0, 0.5]], "relaxed_in": "r²SCAN", "starting_structure": "a calculated one from the Materials Project", "slab": {"atoms": 72, "thickness_A": 11.2, "surface_cell": {"a": 8.7, "b": 17.39, "gamma": 80.6}}}, "ground_state": {"method": "r²SCAN", "program": "dft", "energy_above_hull_meV_per_atom": 14, "magnetic_order": "none"}, "notes_on_the_results": {"notes": ["Another cut of this face gives 0.96 J/m², as the mean of its two sides.", "The remaining notes are on the crystal's structure and ground state.", "The crystal lies 14 meV per atom above another structure of this formula, one built by analogy with a form of LuRhIn, in space group Pnma."]}, "run_times": {"this_property": ["The learned potential PET-OMat, first guess at the structure, which DFT may not use (9 atoms): 8 s on 4 vCPUs (Intel Xeon).", "The learned potential PET-OMat, screening and relaxations of candidate slabs, 3 runs (at most 112 atoms): from 23 s (1 face) to 5.2 min (10 faces) on 16 vCPUs (AMD EPYC), summing to 6.7 min.", "r²SCAN relaxation in a fixed cell, 4 runs (cell with vacuum): from 30 s (27 atoms, 25 k-points, 5 steps) to 10 min (72 atoms, 15 k-points, 6 steps) on 16 vCPUs (AMD EPYC), summing to 12 min.", "r²SCAN single point, 5 runs: from 32 s (18 atoms, 112 k-points, cell with vacuum) to 6.8 min (72 atoms, 28 k-points, cell with vacuum) on 16 vCPUs (AMD EPYC), summing to 12 min.", "r²SCAN single point, 3 runs (9 atoms): from 44 s (1,024 k-points) to 2.1 min (1,120 k-points) on 4 vCPUs (AMD EPYC), summing to 4.8 min.", "Together these used 8.5 vCPU-hours.", "These runs were for 4 cuts of its faces together."]}}